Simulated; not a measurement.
{"formula": "GeO2", "space_group": "P4_12_12", "property": "point defect", "of": {"defect": "interstitial Ge"}, "method": {"name": "HSE06 supercell at one k-point, with the atoms held where r²SCAN left them after a search in PBEsol, and corrected for its size", "program": "VASP 6.6.1, with our DFT code for the band gap and the permittivities, and pydefect 0.10.1 for the correction"}, "notes": ["Charges from +4 to 0 were calculated, in a supercell of 48 atoms whose images lie 10.0 Å apart. There, at one mean-value k-point, away from Γ, VASP relaxed 22 defect structures with PBEsol, and then, with r²SCAN, the best at each charge that the defect held. A relaxation stops, often at its first step in the second functional, once it is predicted to gain under 4 meV more in the first or 8 meV in the second, and that gain is counted. One that runs out of steps may have up to 50 meV left. The size correction (after Kumagai and Oba) uses a static permittivity of 4.7 to 5.7 by axis.", "Only the nearest neighbours are listed, so longer bonds may be left out.", "The remaining notes are on the crystal's structure and ground state.", "The gap in r²SCAN is typically 20 to 30% too narrow, by our tests."], "caution": "Some of these results are doubtful; see the notes after them.", "values": {"host_band_gap_eV": 5.45, "stable_charges": [4, 2, 0], "further_charges_may_be_stable": true, "transition_levels": [{"charges": "+4/+2", "above_valence_band_eV": 0.61, "below_conduction_band_eV": 4.84}, {"charges": "+2/0", "above_valence_band_eV": 4.04, "below_conduction_band_eV": 1.41}]}, "structure": {"cell": {"a": 4.98, "c": 7.11}, "sites": [["Ge", "4a", 0.1742, 0.1742, 0], ["O", "8b", 0.1671, 0.7742, 0.4573]], "relaxed_in": "r²SCAN", "starting_structure": "a calculated one from the Materials Project"}, "ground_state": {"method": "r²SCAN", "program": "our DFT code", "energy_above_hull_meV_per_atom": 72, "magnetic_order": "none"}, "notes_on_the_results": {"notes": ["VASP then ran HSE06 on five of the defect's structures and on the perfect cell, with the atoms held. Those are the states that were stable in r²SCAN or might become so, and the hybrid hasn't tested any other charge. The valence-band top is the perfect cell's highest level, moved by r²SCAN's step from its k-point to the true top, and the gap of 5.4 eV is HSE06's by our DFT code.", "As the Fermi level rises through the gap, the defect's charge goes from +4 to +2, then 0. (+4/+2) lies 0.61 eV above the valence-band top and 4.84 eV below the conduction-band bottom. It takes more than one electron at once (negative U), and there the charge +3 lies 0.20 eV higher. (+2/0) lies 4.04 eV above the valence-band top and 1.41 eV below the conduction-band bottom. It takes more than one electron at once (negative U), and there the charge +1 lies 0.32 eV higher. No negative state was found to be stable in the gap.", "Counting from the valence-band top, the study from r²SCAN's energies, in the same gap, has (+4/+2) at 0.62 eV; (+2/0) at 3.92 eV.", "At a charge of +2, it has 4 O at 2.13 to 2.28 Å. At a charge of 0, it has 3 O at 1.88 to 2.03 Å, and one O atom has moved 1.4 Å towards it. At a charge of +4, it has 6 O at 1.95 to 2.02 Å, and 2 O atoms have moved 0.8 Å towards it.", "At a charge of +4, +2 and 0 at least one starting structure didn't settle, or rearranged the whole cell, and is left out. No run was made at a negative charge, since the search stops where PBEsol shows no level of the defect's own for more electrons, so such a state isn't ruled out.", "In the study in r²SCAN, the last hole at a charge of +4 is bound hardly more deeply, if at all, than one that traps itself in the perfect crystal, which gains 0.70 eV with its self-interaction avoided. So it may belong or pass to the host, and that charge may not be stable. HSE06 often makes so wide a gap too narrow, by a few tenths of an eV or, in the widest, by over 2 eV, so levels may lie further from one edge or both than is given, and one just inside the true gap may be missed.", "The remaining notes are on the crystal's structure and ground state.", "The crystal lies 72 meV per atom above another structure of this formula, one from the Materials Project in space group P4_2/mnm."], "on_the_method": {"known_error": "This sort of defect wasn't checked systematically, but donors' levels deeper than 0.1 eV were 0.3 eV from measured ones on average, and anion vacancies' 0.5 eV."}}, "run_times": {"this_property": ["Our DFT code, r²SCAN single point (12 atoms, 64 k-points): 4 s on 4 vCPUs (AMD EPYC 9R45).", "Our DFT code, HSE06 single point (12 atoms, 32 k-points): 11 s on 16 vCPUs (AMD EPYC).", "Our DFT code, r²SCAN single point with band energies (12 atoms, 108 k-points, bands at 4 k-points): 6 s on 4 vCPUs (Intel Xeon 6975P-C).", "Our DFT code, r²SCAN DFPT Γ-point phonons, permittivity and Born charges with their ground state (12 atoms, 64 k-points, further k-points of its own for the field's response): 24 s on 16 vCPUs (AMD EPYC).", "pydefect, finite-size charge corrections, 25 runs: 1 to 3 s each on 4 vCPUs (AMD EPYC), summing to 59 s.", "Its runs, timed or not, include those on the perfect crystal, and the semilocal search for the defect's structures."]}}